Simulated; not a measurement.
{"formula": "LaYTe3", "space_group": "Cmcm", "property": "surface energy and band edges", "of": {"face": "(0 0 1)", "termination": "half a plane of LaTe, with Te at 2.04 Å beneath it as cut"}, "method": {"name": "r²SCAN+rVV10 on a slab, with HSE06 for the band edges that are marked so", "program": "dft", "known_error": "In our tests on ten faces, ionisation energies were on average 0.4 eV off in HSE06 and 0.8 in r²SCAN, and up to 1.1 and 1.7 too low (MgO), and seven faces' affinities 0.3 and 0.4 eV off on average, and up to 0.9 and 1.2; the surface energy is untested."}, "notes": ["The cut leaves half of one plane on each side, and a face that ends in a whole plane can have very different values.", "The cut breaks 9.7 La–Te (3.34 to 3.70 Å) and 3.2 Y–Te (2.98 Å) bonds per nm², for the two new faces together.", "The slab is bare and stoichiometric. A learned potential (PET-OMat) chose its cut and starting positions, from which r²SCAN+rVV10 relaxed it, with its middle held. A reconstruction may have been missed.", "The remaining notes are on the crystal's structure and ground state.", "With spin–orbit coupling a gap in r²SCAN+rVV10 is usually too narrow, so it needn't be nearer the real one than the gap without."], "caution": "The crystal's structure or ground state is in some doubt; see the notes after the results.", "values": {"surface_energy_J_per_m2": 0.68, "ionisation_energy_eV": 4.66, "electron_affinity_eV": 4.35, "ionisation_energy_hse06_eV": 4.81, "electron_affinity_hse06_eV": 4.24, "gap_at_face_eV": 0.31, "tensile_surface_stress_averaged_over_directions_N_per_m": -0.2, "outer_atoms_move_out_from_slab_middle_A": {"La": -0.73, "Te": 0.19}}, "structure": {"cell": {"a": 4.362, "b": 14.216, "c": 10.85}, "sites": [["La", "4c", 0, 0.25, 0.25], ["Y", "4a", 0, 0, 0], ["Te", "4c", 0, 0.9134, 0.25], ["Te", "8f", 0, 0.3549, 0.562]], "relaxed_in": "r²SCAN+rVV10", "starting_structure": "a calculated one from the Alexandria database", "slab": {"atoms": 40, "thickness_A": 21.7, "surface_cell": {"a": 4.36, "b": 14.22, "gamma": 90.0}}}, "ground_state": {"method": "r²SCAN+rVV10", "program": "dft", "energy_above_hull_meV_per_atom": 5, "magnetic_order": "none"}, "notes_on_the_results": {"notes": ["The values leave out spin–orbit coupling, which takes the crystal's gap from 0.31 to 0.14 eV, and can move both band edges.", "The remaining notes are on the crystal's structure and ground state.", "In r²SCAN+rVV10, a gap as narrow as this crystal's is often half the real one, or less."]}, "run_times": {"this_property": ["The learned potential PET-OMat, first guess at the structure, which DFT may not use (10 atoms): 7 s on 4 vCPUs (Intel Xeon).", "The learned potential PET-OMat, screening and relaxations of candidate slabs, 3 runs (at most 128 atoms): from 50 s (1 face) to 7.5 min (13 faces) on 16 vCPUs (AMD EPYC), summing to 9.9 min.", "r²SCAN+rVV10 relaxation in a fixed cell, 6 runs (cell with vacuum): from 38 s (20 atoms, 12 k-points, 6 steps) to 2.1 min (80 atoms, 6 k-points, 6 steps) on 16 vCPUs, summing to 8.0 min.", "r²SCAN+rVV10 single point, 8 runs: from 15 s (20 atoms, 72 k-points) to 2.0 min (80 atoms, 12 k-points, cell with vacuum) on 16 vCPUs (AMD EPYC), summing to 6.3 min.", "r²SCAN+rVV10 single point, 4 runs: from 37 s (10 atoms, 112 k-points) to 71 s (20 atoms, 14 k-points, cell with vacuum) on 4 vCPUs, summing to 3.3 min.", "r²SCAN+rVV10 single point with band energies, 3 runs (cell with vacuum): from 1.7 min (50 atoms, 14 k-points, bands at 21 k-points) to 5.2 min (80 atoms, 12 k-points, bands at 17 k-points) on 16 vCPUs (AMD EPYC), summing to 8.7 min.", "r²SCAN+rVV10 single point with band energies, 2 runs (10 atoms, bands at 1 k-point): 12 s (48 k-points) and 12 s (81 k-points) on 4 vCPUs (AMD EPYC).", "HSE06 single point with band energies (10 atoms, 48 k-points, bands at 1 k-point): 31 s on 16 vCPUs (AMD EPYC).", "HSE06 single point, 3 runs (cell with vacuum): from 86 s (20 atoms, 8 k-points) to 3.5 min (60 atoms, 4 k-points) on 16 vCPUs (AMD EPYC), summing to 6.3 min.", "Together these used 11 vCPU-hours.", "These runs were for 3 cuts of its faces together."]}}